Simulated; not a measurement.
{"formula": "Ba4ZrTi3O12", "space_group": "I4mm", "property": "Raman spectrum", "method": {"name": "harmonic modes at Γ, from force constants, Born charges and Raman tensors by perturbation theory in r²SCAN, with Placzek's formula for a powder's areas at 532 nm and 300 K, off resonance", "program": "The DFT code, with our own scripts for the modes, their symmetries and their areas", "known_error": "In our tests on 40 insulators, half of 110 measured Raman lines were met within 1.4%, and nine in ten within 7%; none of those crystals had an imaginary mode at Γ."}, "notes": ["Strongest means of largest area. Widths aren't calculated, and a narrow line may stand taller.", "A mode whose frequency is imaginary or zero has no Raman strength.", "Only a few kinds of bond are examined in naming a mode's motion, so it may also stretch others.", "Polar modes are given at their transverse frequencies, with only the Raman area that is scattered within about 15 cm⁻¹ of those. Their longitudinal and oblique waves scatter at other frequencies, and are left out of the lines, the total and the shares.", "A negative frequency is an imaginary one.", "The remaining notes are on the crystal's structure and ground state.", "The gap in r²SCAN is typically 20 to 30% too narrow, by our tests."], "caution": "Some of these results are doubtful; see the notes after them.", "structure": {"cell": {"a": 8.073, "c": 8.209}, "sites": [["Ba", "8c", 0.2493, 0.2493, 0], ["Zr", "2a", 0, 0, 0.2525], ["Ti", "2a", 0, 0, 0.7505], ["Ti", "4b", 0, 0.5, 0.2376], ["O", "2a", 0, 0, -0.0004], ["O", "2a", 0, 0, 0.5147], ["O", "4b", 0, 0.5, 0.0163], ["O", "8d", 0.2496, 0, 0.7561], ["O", "8d", 0.2585, 0, 0.2594]], "relaxed_in": "r²SCAN", "starting_structure": "an ordered model of a disordered alloy, made by putting other elements into a structure from the Materials Project or the Crystallography Open Database and relaxing it with the learned potential PET-OMat"}, "values": {"lines_allowed_by_symmetry": 38, "strongest_line_cm-1": null, "strongest_line_percent_of_area": null, "strongest_line_efficiency_1e-9_per_cm_per_sr": null, "total_efficiency_1e-9_per_cm_per_sr": null, "lines": [{"frequency_cm-1": -235, "symmetry": "E", "area_percent_of_strongest": null, "kinetic_energy_and_motion": "Ti 58%, O 42%; stretches Ti–O"}, {"frequency_cm-1": 93, "symmetry": "E", "area_percent_of_strongest": null, "kinetic_energy_and_motion": "Ba 92%"}, {"frequency_cm-1": 94, "symmetry": "B2", "area_percent_of_strongest": null, "kinetic_energy_and_motion": "Ba 100%"}, {"frequency_cm-1": 96, "symmetry": "B1", "area_percent_of_strongest": null, "kinetic_energy_and_motion": "Ba 85%"}, {"frequency_cm-1": 105, "symmetry": "A1", "area_percent_of_strongest": null, "kinetic_energy_and_motion": "Ba 89%"}, {"frequency_cm-1": 109, "symmetry": "E", "area_percent_of_strongest": null, "kinetic_energy_and_motion": "Ba 90%"}, {"frequency_cm-1": 111, "symmetry": "B2", "area_percent_of_strongest": null, "kinetic_energy_and_motion": "Ba 100%"}, {"frequency_cm-1": 152, "symmetry": "A1", "area_percent_of_strongest": null, "kinetic_energy_and_motion": "O 49%, Ti 23%, Ba 20%"}, {"frequency_cm-1": 161, "symmetry": "E", "area_percent_of_strongest": null, "kinetic_energy_and_motion": "Ba 45%, O 29%, Ti 20%"}, {"frequency_cm-1": 161, "symmetry": "A1", "area_percent_of_strongest": null, "kinetic_energy_and_motion": "Zr 44%, Ti 28%, Ba 26%"}, {"frequency_cm-1": 180, "symmetry": "E", "area_percent_of_strongest": null, "kinetic_energy_and_motion": "O 80%"}, {"frequency_cm-1": 186, "symmetry": "E", "area_percent_of_strongest": null, "kinetic_energy_and_motion": "O 39%, Zr 37%, Ti 20%"}, {"frequency_cm-1": 220, "symmetry": "B1", "area_percent_of_strongest": null, "kinetic_energy_and_motion": "O 50%, Ti 37%"}, {"frequency_cm-1": 257, "symmetry": "A1", "area_percent_of_strongest": null, "kinetic_energy_and_motion": "O 66%, Ti 18%"}, {"frequency_cm-1": 258, "symmetry": "E", "area_percent_of_strongest": null, "kinetic_energy_and_motion": "O 70%, Ti 26%"}, {"frequency_cm-1": 268, "symmetry": "E", "area_percent_of_strongest": null, "kinetic_energy_and_motion": "O 79%"}, {"frequency_cm-1": 272, "symmetry": "B1", "area_percent_of_strongest": null, "kinetic_energy_and_motion": "O 99%"}, {"frequency_cm-1": 279, "symmetry": "E", "area_percent_of_strongest": null, "kinetic_energy_and_motion": "O 93%"}, {"frequency_cm-1": 302, "symmetry": "A1", "area_percent_of_strongest": null, "kinetic_energy_and_motion": "Ti 57%, O 42%"}, {"frequency_cm-1": 322, "symmetry": "E", "area_percent_of_strongest": null, "kinetic_energy_and_motion": "O 98%"}, {"frequency_cm-1": 325, "symmetry": "B2", "area_percent_of_strongest": null, "kinetic_energy_and_motion": "O 100%"}, {"frequency_cm-1": 335, "symmetry": "B1", "area_percent_of_strongest": null, "kinetic_energy_and_motion": "O 91%"}, {"frequency_cm-1": 342, "symmetry": "E", "area_percent_of_strongest": null, "kinetic_energy_and_motion": "O 99%"}, {"frequency_cm-1": 389, "symmetry": "A1", "area_percent_of_strongest": null, "kinetic_energy_and_motion": "O 51%, Ti 33%; stretches Ti–O"}, {"frequency_cm-1": 390, "symmetry": "E", "area_percent_of_strongest": null, "kinetic_energy_and_motion": "O 91%; stretches Ti–O"}, {"frequency_cm-1": 416, "symmetry": "B1", "area_percent_of_strongest": null, "kinetic_energy_and_motion": "O 91%; stretches Ti–O"}, {"frequency_cm-1": 423, "symmetry": "E", "area_percent_of_strongest": null, "kinetic_energy_and_motion": "Ti 53%, O 27%, Zr 17%"}, {"frequency_cm-1": 429, "symmetry": "E", "area_percent_of_strongest": null, "kinetic_energy_and_motion": "Ti 61%, O 36%"}, {"frequency_cm-1": 447, "symmetry": "A1", "area_percent_of_strongest": null, "kinetic_energy_and_motion": "O 95%; stretches Ti–O"}, {"frequency_cm-1": 457, "symmetry": "E", "area_percent_of_strongest": null, "kinetic_energy_and_motion": "O 98%"}, {"frequency_cm-1": 461, "symmetry": "B2", "area_percent_of_strongest": null, "kinetic_energy_and_motion": "O 100%"}, {"frequency_cm-1": 466, "symmetry": "A1", "area_percent_of_strongest": null, "kinetic_energy_and_motion": "O 81%; stretches Ti–O"}, {"frequency_cm-1": 488, "symmetry": "E", "area_percent_of_strongest": null, "kinetic_energy_and_motion": "O 97%"}, {"frequency_cm-1": 544, "symmetry": "A1", "area_percent_of_strongest": null, "kinetic_energy_and_motion": "O 94%; stretches Ti–O"}, {"frequency_cm-1": 594, "symmetry": "B1", "area_percent_of_strongest": null, "kinetic_energy_and_motion": "O 76%, Ti 24%; stretches Ti–O"}, {"frequency_cm-1": 708, "symmetry": "A1", "area_percent_of_strongest": null, "kinetic_energy_and_motion": "O 100%; stretches Ti–O"}, {"frequency_cm-1": 769, "symmetry": "A1", "area_percent_of_strongest": null, "kinetic_energy_and_motion": "O 100%; stretches Ti–O"}, {"frequency_cm-1": 775, "symmetry": "B1", "area_percent_of_strongest": null, "kinetic_energy_and_motion": "O 90%; stretches Ti–O"}], "optical_modes_by_where_symmetry_allows_them": {"Raman": "7B1 + 4B2", "Raman and infrared": "11A1 + 16E", "neither Raman nor infrared": "3A2"}, "mean_electronic_permittivity": 5.28}, "ground_state": {"method": "r²SCAN", "program": "dft", "energy_above_hull_meV_per_atom": 7, "magnetic_order": "none"}, "notes_on_the_results": {"notes": ["By the unsettled areas, the line of largest area above 50 cm⁻¹, at 544 cm⁻¹ and of symmetry A1, has an efficiency of 456 × 10⁻⁹ per cm and steradian, and 37% of the area of all the transverse lines above 50 cm⁻¹. Together, they have 1227 × 10⁻⁹ per cm and steradian.", "No strongest line or area counts as a value, since the structure is unstable as calculated.", "In the vibration at 544 cm⁻¹, with the largest move of an atom taken as 0.1 Å, the first-order changes of length include −0.01 to +0.12 Å for Ti–O (1.82 to 2.04 Å long, and changing most at 1.82) and −0.02 to +0.01 Å for Zr–O (2.08 to 2.15 Å long, and changing most at 2.15).", "With a least direct gap of only 2.52 eV in r²SCAN, the Raman strengths are rough, and in our test a gap of 1.2 eV gave ZnO the wrong strongest line. They grow fast as a gap narrows, so any error in the gap shows in them, and a laser of 2.33 eV that is near the real gap, or above it, gives other strengths, by resonance.", "An imaginary frequency means that in r²SCAN the crystal would distort along that vibration. Moving the atoms along the vibration at 235i cm⁻¹ would lower the space group to Cm, or further, depending on how its components are combined.", "Its harmonic spectrum, by frozen waves, has a mode of 234i cm⁻¹ at Γ, so the crystal may distort at 0 K, and all of this is for the undistorted structure."]}, "run_times": {"this_property": ["r²SCAN DFPT Γ-point phonons, permittivity and Born charges with their ground state (20 atoms, 4×4×4 k-mesh, further k-points of its own for the field's response): 51 s on 16 vCPUs (AMD EPYC).", "r²SCAN DFPT Raman tensors and χ⁽²⁾ with their ground state (20 atoms, 4×4×4 k-mesh, further k-points of its own for the field's response): 1.7 min on 16 vCPUs (AMD EPYC).", "Together these used 41 vCPU-minutes."]}}